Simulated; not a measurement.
{"formula": "Hf4CoCu", "space_group": "P4/mmm", "property": "orbital make-up of the electronic states", "method": {"name": "r²SCAN, with Löwdin's projections of the states", "program": "our DFT code", "known_error": "In our tests on 61 crystals, our DFT code and VASP agreed within 0.05 eV on a centre and 1 point on a share nine times in ten, but another choice of orbitals often changes a share by 10 to 60% of itself, and typically moves a centre by 0.1 eV, or by 0.3 for an early metal's d and 0.7 for a metal's p."}, "notes": ["Our DFT code projects the states on free atoms' orbitals, made orthogonal by Löwdin's method, and our own script averages over energy, so counts and shares are approximate.", "A shell's centre is the mean energy of the middle 80% of its filled states, over all its element's atoms, and its marks are the means around their 10% and 90% points. Its count includes its share of the bonds, so a formally empty shell has one too.", "Energies are from the Fermi level, and states are counted down to −12 eV, or −17 for Hf 5d. A shell may have gaps between its marks, so its centre is a mean and needn't be a level. Weight in a distant band can pull a mark far out, and the centre too.", "Densities of states are of both spins, and are converged to about 5%, except beside narrow peaks and in dips. Those at the Fermi level are averaged over about 0.1 eV, so beside a steep edge they take in its tail.", "The rest of the states lies in shells that aren't named, such as most elements' outer s, or in no orbital, as between the atoms. Most metals' empty p shells aren't projected on, so their neighbours' counts and shares take in part of that weight.", "These states are calculated without spin–orbit coupling, which would split Hf 5d.", "The remaining notes are on the crystal's structure and ground state.", "r²SCAN puts the magnetic metals Cr, Fe and Co too low in energy beside many of their compounds, so one that has been made can seem unstable, most of all where that element is among its competing phases.", "r²SCAN can give a metal moments that are too large, or that the real one lacks, and can choose the wrong order."], "values": {"filled_shells": {"Hf 5d": {"electrons_per_atom": 3.2, "centre_eV": -1.73, "lower_mark_eV": -4.0, "upper_mark_eV": -0.3}, "Co 3d": {"electrons_per_atom": 7.8, "centre_eV": -2.24, "lower_mark_eV": -3.6, "upper_mark_eV": -1.0}, "Cu 3d": {"electrons_per_atom": 9.7, "centre_eV": -3.42, "lower_mark_eV": -4.0, "upper_mark_eV": -2.4}}, "states_at_the_fermi_level_per_eV_per_atom": 0.65, "mean_states_per_eV_per_atom_in_ranges_from_the_fermi_level": {"−1.5 to 0 eV": 1.05, "−0.3 to 0 eV": 0.87, "0 to 0.3 eV": 0.52, "0 to 1.5 eV": 0.59}, "shares_at_the_fermi_level_percent": {"Hf 5d": 63, "Co 3d": 11, "Cu 3d": 2, "the rest": 24}, "states_at_the_fermi_level_per_eV_per_atom_of_its_element": {"Hf 5d": 0.62, "Co 3d": 0.43, "Cu 3d": 0.072}}, "structure": {"cell": {"a": 3.164, "c": 10.918}, "sites": [["Hf", "2g", 0, 0, 0.3409], ["Hf", "2h", 0.5, 0.5, 0.1483], ["Co", "1a", 0, 0, 0], ["Cu", "1d", 0.5, 0.5, 0.5]], "relaxed_in": "r²SCAN", "starting_structure": "a calculated one from the Alexandria database"}, "ground_state": {"method": "r²SCAN", "program": "our DFT code", "energy_above_hull_meV_per_atom": 27, "magnetic_order": "ferromagnetic"}, "notes_on_the_results": {"notes": ["Within 1.5 eV of the Fermi level the density of states, per eV and atom and averaged over about 0.1 eV, is highest (1.34) at −0.70 eV. Within 1.5 eV of the Fermi level it is lowest (0.44) at +0.45 eV."]}, "run_times": {"this_property": ["Our DFT code, r²SCAN single point with density of states (6 atoms, 484 k-points, 2,646-point k-mesh for the density of states, spin-polarised): 41 s on 16 vCPUs (AMD EPYC)."]}}